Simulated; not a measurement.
{"formula": "Sr2La2MgTi3O12", "space_group": "P1", "property": "Seebeck coefficient against doping and temperature", "of": {"carriers": "electrons"}, "method": {"name": "Boltzmann equation at a constant relaxation time, on HSE06's bands with spin–orbit coupling, as our own script fitted them to its levels and r²SCAN's", "program": "The DFT code and BoltzTraP2 26.3.1", "known_error": "In our only tests with gaps over 1 eV in r²SCAN, on three oxides and TiCoSb, whose gaps reach 2.2 eV, it fell short of all 14 measured coefficients, typically by a third."}, "notes": ["BoltzTraP2 interpolated the bands from 424 k-points that symmetry leaves distinct, and misses further points near the edges by about 1 meV.", "Each mass is that of one parabolic band with as many electrons and the same conductivity or Seebeck coefficient.", "While one sign of carrier conducts, the coefficient depends on how the relaxation time changes with energy, and not on its length. The second set of values has scattering in proportion to the density of states, which in doped crystals missed measurements by more, nearly always falling short, and sometimes had the wrong sign.", "The highest power factor is sought among the dopings of 10¹⁷ to 10²¹ per cm³ that give the coefficient the carriers' own sign, and leave the Fermi level within 0.5 eV of the gap.", "Doping only moves the Fermi level in the static crystal's bands, which is crude at 10²¹ per cm³. Phonon drag and polarons are left out, and whether the crystal can be so doped or so heated isn't calculated.", "The remaining notes are on the crystal's structure and ground state.", "The gap in r²SCAN is typically 20 to 30% too narrow, by our tests."], "caution": "Some of these results are doubtful; see the notes after them.", "structure": {"cell": {"a": 5.549, "b": 5.56, "c": 7.825, "alpha": 89.96, "beta": 89.98, "gamma": 90}, "sites": [["Sr", "1a", 0, 0, 0], ["Sr", "1a", 0.4732, 0.4988, 0.4889], ["La", "1a", 0.5013, 0.4953, 0.007], ["La", "1a", 0.9615, 0.988, 0.4812], ["Mg", "1a", 0.4858, 0.9971, 0.2435], ["Ti", "1a", 0.4775, 0.9972, 0.7426], ["Ti", "1a", 0.9812, 0.4954, 0.7452], ["Ti", "1a", 0.9892, 0.4964, 0.2441], ["O", "1a", 0.2049, 0.7661, 0.2789], ["O", "1a", 0.217, 0.7706, 0.7076], ["O", "1a", 0.2588, 0.2819, 0.2138], ["O", "1a", 0.2625, 0.2714, 0.7755], ["O", "1a", 0.4832, 0.9278, 0.9831], ["O", "1a", 0.5094, 0.0486, 0.5049], ["O", "1a", 0.7313, 0.7333, 0.7146], ["O", "1a", 0.7273, 0.7217, 0.2697], ["O", "1a", 0.7557, 0.2409, 0.7787], ["O", "1a", 0.7638, 0.2391, 0.2147], ["O", "1a", 0.9906, 0.5508, 0.9903], ["O", "1a", 0.9925, 0.4306, 0.4983]], "relaxed_in": "r²SCAN", "starting_structure": "a calculated one from the Materials Project"}, "values": {"net_doping_per_cm3": [1e+18, 1e+19, 1e+20, 1e+21], "seebeck_coefficient_microvolt_per_K": {"300 K": [-559, -360, -164, -25], "600 K": [-618, -419, -221, -49], "900 K": [-652, -454, -256, -74]}, "seebeck_coefficient_with_scattering_by_density_of_states_microvolt_per_K": {"300 K": [-551, -353, -160, -21], "600 K": [-612, -414, -216, -38], "900 K": [-643, -444, -246, -51]}, "seebeck_coefficient_by_axis_microvolt_per_K": {"best conducting": {"300 K": [-558, -359, -163, -24], "600 K": [-616, -418, -219, -47], "900 K": [-650, -451, -253, -69]}, "second": {"300 K": [-560, -362, -165, -26], "600 K": [-620, -422, -223, -50], "900 K": [-654, -456, -258, -73]}, "third": {"300 K": [-477, -279, -87, -60], "600 K": [-563, -378, -204, -482], "900 K": [-1026, -835, -673, -499]}}, "conductivity_over_relaxation_time_1e18_per_ohm_m_s": {"300 K": [0.029, 0.29, 2.9, 26], "600 K": [0.028, 0.28, 2.8, 25], "900 K": [0.028, 0.27, 2.7, 24]}, "conductivity_over_relaxation_time_by_axis_1e18_per_ohm_m_s": {"best conducting": {"300 K": [0.05, 0.5, 5.0, 42], "600 K": [0.049, 0.49, 4.8, 42], "900 K": [0.047, 0.47, 4.6, 40]}, "second": {"300 K": [0.036, 0.37, 3.7, 34], "600 K": [0.036, 0.36, 3.6, 34], "900 K": [0.036, 0.36, 3.5, 32]}, "third": {"300 K": [8.8e-05, 0.00084, 0.0055, 0.02], "600 K": [4.7e-05, 0.00047, 0.0039, 0.069], "900 K": [8.8e-05, 0.00089, 0.0096, 0.46]}}, "fermi_level_above_the_conduction_band_bottom_eV": {"300 K": [-0.11, -0.05, 0.02, 0.28], "600 K": [-0.26, -0.14, -0.01, 0.27], "900 K": [-0.43, -0.25, -0.06, 0.27]}, "conductivity_mass_in_electron_masses": {"300 K": [0.97, 0.97, 0.98, 1.1], "600 K": [0.99, 0.99, 1.0, 1.1], "900 K": [1.0, 1.0, 1.0, 1.2]}, "seebeck_mass_in_electron_masses": {"300 K": [1.7, 1.6, 1.5, 0.82], "600 K": [1.3, 1.3, 1.2, 0.82], "900 K": [1.1, 1.1, 1.1, 0.85]}, "highest_power_factor_over_relaxation_time_1e10_W_per_m_K2_s": {"300 K": 7.7, "600 K": 15, "900 K": 21}, "doping_at_that_power_factor_per_cm3": {"300 K": 1e+20, "600 K": 2e+20, "900 K": 3e+20}, "seebeck_coefficient_at_that_power_factor_microvolt_per_K": {"300 K": -167, "600 K": -172, "900 K": -171}, "gap_of_these_bands_eV": 3.66}, "ground_state": {"method": "r²SCAN", "program": "dft", "energy_above_hull_meV_per_atom": 16, "magnetic_order": "none"}, "notes_on_the_results": {"notes": ["The bands are r²SCAN's, corrected by a fit to HSE06's own levels at 40 k-points. Near the edges the fit misses a point that is left out of it by about 2 meV, on average.", "The bands have a gap of 3.66 eV, against a gap of 2.54 eV in r²SCAN with spin–orbit coupling. HSE06 places f bands only roughly, so these results would be unreliable if the narrow f bands of La lay near a band edge, which this calculation doesn't tell.", "Within 0.3 eV of their bottom, the conduction bands have minima at Γ (one valley).", "The values without an axis are for grains of all orientations side by side. In so low a symmetry the axes are the conductivity's principal ones, which are found anew at each doping and temperature. It can conduct under 5% as well along the third as it does at best, so the coefficient there is of little use."]}, "run_times": {"this_property": ["r²SCAN+SOC single point with band energies, 7 runs (20 atoms, 36 k-points): from 55 s (bands at 10 k-points) to 1.9 min (bands at 69 k-points) on 16 vCPUs (Intel Xeon), summing to 11 min.", "Gaussian-process model of a hybrid's correction to the bands, 3 runs: 4 to 5 s each on 4 vCPUs (AMD EPYC), summing to 14 s.", "HSE06+SOC single point with band energies, 3 runs (20 atoms, 18 k-points, light settings): from 2.2 min to 5.6 min (both of those: bands at 9 k-points) on 16 vCPUs, summing to 13 min.", "BoltzTraP2, band interpolation and Boltzmann transport (20 atoms, 30 bands, 424 irreducible k-points): 16 s on 4 vCPUs (AMD EPYC).", "BoltzTraP2, band interpolation and search for valleys (20 atoms, 30 bands, 424 irreducible k-points): 6 s on 4 vCPUs (AMD EPYC).", "Together these used 6.4 vCPU-hours."]}}